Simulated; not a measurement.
{"formula": "La3YS6", "space_group": "R-3", "property": "electronic permittivity and Born charges", "method": {"name": "HSE06 perturbation theory, with the ions held, on the structure from r²SCAN+rVV10", "program": "dft", "known_error": "In our tests of HSE06 on 19 crystals without moments, the electronic permittivity was typically 2% from the measured one, and at worst 35% too low."}, "notes": ["The indices and the reflectance, at normal incidence, hold well below the gap and above the vibrations, and the polarisability is by Clausius and Mossotti's relation. A single permittivity is a mean over directions, and the single index and the reflectance follow from the mean electronic permittivity. The principal indices are listed lowest first, and the birefringence is their spread.", "Tensors have x along a and y in the plane of a and b, and a Born tensor is that of the atom at its site's listed position, with a row for each direction of the field. An element's sites are numbered in the structure's order.", "The structure's stability wasn't tested in HSE06.", "The remaining notes are on the crystal's structure and ground state.", "The gap in r²SCAN+rVV10 is typically 20 to 30% too narrow, by our tests."], "values": {"electronic_permittivity": 5.07, "refractive_index": 2.25, "principal_refractive_indices": [2.211, 2.272, 2.272], "birefringence": 0.06, "reflectance_below_the_gap": 0.148, "electronic_polarisability_Å3_per_formula_unit": 39.5, "electronic_permittivity_tensor": [[5.16, 0, 0], [0, 5.16, 0], [0, 0, 4.89]], "born_charges_e": [{"site": "La", "mean": 3.88, "tensor": [[4.28, 0.02, 0.13], [0.07, 3.66, 0.09], [-0.01, -0.21, 3.69]]}, {"site": "Y1", "mean": 3.83, "tensor": [[3.43, -0.06, 0], [0.06, 3.43, 0], [0, 0, 4.64]]}, {"site": "Y2", "mean": 3.82, "tensor": [[4.4, 0.31, 0], [-0.31, 4.4, 0], [0, 0, 2.66]]}, {"site": "S1", "mean": -2.55, "tensor": [[-2.25, -0.02, -0.02], [0.05, -2.37, 0.36], [0.15, 0.43, -3.02]]}, {"site": "S2", "mean": -2.61, "tensor": [[-2.89, 0.11, -0.23], [0.07, -3.04, 0.43], [-0.22, 0.38, -1.88]]}]}, "structure": {"cell": {"a": 11.959, "c": 13.935}, "sites": [["La", "18f", 0.0475, 0.2698, 0.2012], ["Y", "3a", 0, 0, 0], ["Y", "3b", 0, 0, 0.5], ["S", "18f", 0.0242, 0.2083, 0.4003], ["S", "18f", 0.0308, 0.1909, 0.8807]], "relaxed_in": "r²SCAN+rVV10", "starting_structure": "a calculated one from the Alexandria database"}, "ground_state": {"method": "r²SCAN+rVV10", "program": "dft", "energy_above_hull_meV_per_atom": 64, "magnetic_order": "none"}, "run_times": {"this_property": ["HSE06 single point (20 atoms, 2×2×2 k-mesh): 18 s on 16 vCPUs (AMD EPYC).", "HSE06 DFPT permittivity and Born charges with their ground state (20 atoms, 2×2×2 k-mesh, further k-points of its own for the field's response): 76 s on 32 vCPUs (AMD EPYC).", "Together these used 45 vCPU-minutes."]}}